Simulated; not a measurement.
{"series": "Planar faults in L1₂ Ni3Fe", "what_changes": "the fault or slip", "about": "These values are gathered from the members' own records, and the series may have further members that aren't given here. A pair of members is compared in the methods that have both. The methods disagree on it if two put it in opposite orders, each by more than any stated margin, and it's otherwise too close to tell if one is within that margin. Signs are counted likewise. A percentage is null where the mean size is within the margin. Agreement between methods doesn't show that they're right.", "quantities": [{"quantity": "the fault's energy, in mJ/m²", "methods_and_checks": [{"for": ["antiphase boundary on (0 0 1), with a shift of 1/2[1 1 0]", "antiphase boundary on (1 1 1), with a shift of 1/2[1 -1 0]", "complex stacking fault on (1 1 1), with a shift of 1/6[1 1 -2]", "superlattice extrinsic stacking fault on (1 1 1), with a shift of 1/3[-1 -1 2] on each of two neighbouring planes", "superlattice intrinsic stacking fault on (1 1 1), with a shift of 1/3[-1 -1 2]"], "about": "This method missed its check against measurements. On 15 faults in eight ordered metals the median error was 41% (57 mJ/m²), 13 were too high, seven of them twofold or more, and only 52 of 75 pairs were in the right order."}, {"for": ["coherent twin boundary on (1 1 1)"], "about": "Boundaries of this sort haven't been checked against measurements."}], "members": [{"member": "antiphase boundary on (0 0 1), with a shift of 1/2[1 1 0]"}, {"member": "antiphase boundary on (1 1 1), with a shift of 1/2[1 -1 0]"}, {"member": "coherent twin boundary on (1 1 1)"}, {"member": "complex stacking fault on (1 1 1), with a shift of 1/6[1 1 -2]"}, {"member": "superlattice extrinsic stacking fault on (1 1 1), with a shift of 1/3[-1 -1 2] on each of two neighbouring planes"}, {"member": "superlattice intrinsic stacking fault on (1 1 1), with a shift of 1/3[-1 -1 2]"}]}]}